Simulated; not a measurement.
{"formula": "Ca2MgFeSi4O12", "space_group": "C2", "property": "dielectric response", "method": {"name": "r²SCAN+U (U = 2.5 eV on Fe) finite displacements for the vibrations and the Born charges, by forces and Berry phases, and HSE06 perturbation theory for the electronic permittivity, at 0 K, in its magnetic order", "program": "dft", "known_error": "In our tests of this method on magnetic insulators in which HSE06 gave a value, most of them with a U, the electronic permittivity was typically 5% from the measured one (12 crystals, whose mean errors reached 10%), and the static one typically 7% (15, many measured at room temperature, whose mean errors reached 21%)."}, "notes": ["Perturbation theory here doesn't take r²SCAN with spin, so the electronic permittivity is HSE06's, on the same structure.", "The indices and the reflectance, at normal incidence, hold well below the gap and above the vibrations, and the polarisability is by Clausius and Mossotti's relation. A single permittivity is a mean over directions, and the single index and the reflectance follow from the mean electronic permittivity. The principal indices are listed lowest first, and the birefringence is their spread.", "Tensors have x along a and y in the plane of a and b, and a Born tensor is that of the atom at its site's listed position, with a row for each direction of the field. An element's sites are numbered in the structure's order.", "The listed frequencies are harmonic, at Γ and transverse, with each degenerate set given once. Stability away from Γ wasn't calculated.", "The static permittivity is for a cell that keeps its shape, so it leaves out any part from a piezoelectric strain.", "The remaining notes are on the crystal's structure and ground state.", "In our tests on oxides, the gap in r²SCAN with a U missed measured ones by 0.5 eV on average, and was about as often too wide as too narrow.", "r²SCAN+U can choose the wrong magnetic order, or give one to a crystal that really has none."], "structure": {"cell": {"a": 9.8, "b": 8.974, "c": 5.265, "beta": 105.48}, "sites": [["Ca", "2a", 0, 0, 0], ["Ca", "2b", 0, 0.6004, 0.5], ["Mg", "2a", 0, 0.39, 0], ["Fe", "2b", 0, 0.2064, 0.5], ["Si", "4c", 0.2119, 0.7047, 0.0156], ["Si", "4c", 0.2136, 0.8905, 0.5183], ["O", "4c", 0.1165, 0.3897, 0.3915], ["O", "4c", 0.1186, 0.211, 0.9053], ["O", "4c", 0.1363, 0.5493, 0.9274], ["O", "4c", 0.1382, 0.0457, 0.4274], ["O", "4c", 0.1482, 0.816, 0.7516], ["O", "4c", 0.1511, 0.7797, 0.2543]], "relaxed_in": "r²SCAN+U (U = 2.5 eV on Fe)", "starting_structure": "a calculated one from the Materials Project"}, "values": {"static_permittivity": 8.74, "electronic_permittivity": 2.89, "ionic_permittivity": 5.85, "refractive_index": 1.7, "principal_refractive_indices": [1.688, 1.694, 1.719], "birefringence": 0.031, "reflectance_below_the_gap": 0.067, "electronic_polarisability_Å3_per_formula_unit": 20.6, "static_permittivity_tensor": [[10.4, 0, -1.46], [0, 7.55, 0], [-1.46, 0, 8.27]], "electronic_permittivity_tensor": [[2.87, 0, 0.04], [0, 2.87, 0], [0.04, 0, 2.93]], "born_charges_e": [{"site": "Ca1", "mean": 2.49, "tensor": [[2.34, 0, 0.06], [0, 2.4, 0], [0.13, 0, 2.71]]}, {"site": "Ca2", "mean": 2.45, "tensor": [[2.4, 0, 0.19], [0, 2.42, 0], [0.14, 0, 2.52]]}, {"site": "Mg", "mean": 2.14, "tensor": [[2.16, 0, 0.06], [0, 2.22, 0], [-0.01, 0, 2.03]]}, {"site": "Fe", "mean": 2.28, "tensor": [[2.41, 0, 0.06], [0, 2.39, 0], [-0.06, 0, 2.05]]}, {"site": "Si1", "mean": 3.2, "tensor": [[3.1, 0.15, -0.05], [-0.13, 3.06, 0.07], [0.13, 0.14, 3.44]]}, {"site": "Si2", "mean": 3.23, "tensor": [[3.15, -0.32, 0.07], [-0.01, 3.16, -0.15], [-0.01, 0.01, 3.38]]}, {"site": "O1", "mean": -1.83, "tensor": [[-2.27, -0.12, -0.17], [-0.07, -1.72, 0.03], [-0.18, -0.05, -1.5]]}, {"site": "O2", "mean": -1.81, "tensor": [[-2.09, 0.01, -0.23], [-0.13, -1.56, -0.02], [-0.33, 0.05, -1.79]]}, {"site": "O3", "mean": -1.8, "tensor": [[-1.64, -0.34, -0.17], [-0.33, -1.97, -0.12], [-0.19, -0.1, -1.78]]}, {"site": "O4", "mean": -1.87, "tensor": [[-1.79, 0.59, -0.16], [0.5, -2.08, 0.15], [-0.01, -0.1, -1.73]]}, {"site": "O5", "mean": -1.89, "tensor": [[-1.56, -0.16, 0.23], [-0.16, -1.79, 0.57], [0.23, 0.63, -2.33]]}, {"site": "O6", "mean": -1.9, "tensor": [[-1.55, 0.25, 0.29], [0.18, -1.81, -0.59], [0.25, -0.68, -2.35]]}], "infrared_active_frequencies_cm-1": [109, 125, 131, 152, 156, 163, 173, 187, 187, 216, 225, 233, 235, 245, 260, 280, 282, 290, 303, 312, 316, 328, 341, 344, 351, 361, 364, 379, 384, 406, 407, 442, 443, 466, 487, 492, 499, 505, 505, 525, 549, 621, 657, 674, 706, 861, 862, 888, 909, 951, 959, 966, 1010, 1027, 1033, 1049, 1063], "permittivity_that_each_adds": [0.01, 1.32, 0.0, 0.1, 0.03, 0.23, 0.0, 0.15, 0.05, 0.48, 0.03, 0.09, 0.02, 0.13, 0.0, 0.3, 0.03, 0.13, 0.0, 0.36, 0.03, 0.07, 0.03, 0.02, 0.0, 0.16, 0.02, 0.02, 0.0, 0.11, 0.08, 0.37, 0.3, 0.25, 0.06, 0.09, 0.03, 0.02, 0.01, 0.0, 0.0, 0.05, 0.0, 0.01, 0.0, 0.22, 0.0, 0.0, 0.06, 0.1, 0.07, 0.03, 0.0, 0.03, 0.01, 0.08, 0.06], "other_optical_frequencies_cm-1": [], "highest_polar_longitudinal_frequency_cm-1": 1136}, "ground_state": {"method": "r²SCAN+U", "program": "dft", "energy_above_hull_meV_per_atom": 1, "magnetic_order": "antiferromagnetic"}, "notes_on_the_results": {"notes": ["Of the 5.85 that the ions add to the mean permittivity, 1.32 comes from the vibration at 125 cm⁻¹ (kinetic energy 56% Ca and 32% O) and 0.48 from that at 216 cm⁻¹ (49% Ca and 31% O). The polar vibrations' mean frequency, weighted by what each adds and taken over inverse squares, is 204 cm⁻¹.", "The lowest optical vibration's kinetic energy is 67% Ca, 14% Si and 13% O, and the highest one's 57% O and 43% Si.", "For comparison, the crystal was relaxed again and calculated wholly in PBEsol, with a U of 3.5 eV on Fe. Its volume there is 0.1% smaller. Its gap on the k-mesh is then 3.06 eV. That gives a mean electronic permittivity of 3.21 and a static one of 9.38, with the lowest vibration at 105 cm⁻¹. That relaxation, and any run in PBEsol with phonons or Berry phases, count in this record's times, but not in its values."]}, "run_times": {"this_property": ["r²SCAN+U finite-difference Γ-point phonons with their ground state (40 atoms, 24 k-points, spin-polarised): 30 min on 16 vCPUs (AMD EPYC).", "r²SCAN+U single point with Berry-phase polarisation, 61 runs (40 atoms, 45 k-points, spin-polarised): 16 s to 2.3 min each on 16 vCPUs, summing to 68 min.", "HSE06 single point (40 atoms, 6 k-points, spin-polarised): 4.3 min on 16 vCPUs (AMD EPYC).", "HSE06 DFPT permittivity and Born charges with their ground state (40 atoms, 6 k-points, spin-polarised): 12 min on 32 vCPUs (AMD EPYC).", "PBEsol+U single point, 3 runs (40 atoms, spin-polarised): from 15 s (24 k-points) to 51 s (84 k-points) on 16 vCPUs (AMD EPYC), summing to 90 s.", "PBEsol+U search for the lowest filling of the orbitals (40 atoms, 6 k-points, spin-polarised, light settings): 4.0 min on 4 vCPUs (AMD EPYC).", "PBEsol+U relaxation (40 atoms, 24 k-points, spin-polarised, 5 steps): 14 s on 16 vCPUs (AMD EPYC).", "PBEsol+U single point with band energies, 2 runs (40 atoms, 84 k-points, spin-polarised): 63 s (bands at 35 k-points) and 1.7 min (bands at 67 k-points) on 16 vCPUs (AMD EPYC).", "PBEsol+U DFPT Γ-point phonons, permittivity and Born charges with their ground state (40 atoms, 24 k-points, 48-point k-mesh for the field's response in a reduced basis, spin-polarised): 2.2 h on 16 vCPUs (AMD EPYC).", "Together these used 70 vCPU-hours."]}}